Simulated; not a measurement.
{"defect": "Al in place of Hf", "place": "3.0 Å from the electrode's outer plane at interface 1, in the monoclinic HfO₂", "stack": "monoclinic HfO₂(010) between W(110) electrodes with 5.6 more O per nm²", "series": ["Al in place of the oxide's cation, in a stack of monoclinic HfO₂(010) between W(110) electrodes with 5.6 more O per nm², by its depth", "Impurities in place of the oxide's cation at interface 1, in a stack of monoclinic HfO₂(010) between W(110) electrodes with 5.6 more O per nm², by the element", "Al in place of the oxide's cation at the interface, for monoclinic HfO₂ between electrodes, by the electrode"], "model": "The clean cell has 255 atoms and an area of 107 Å², with sides of 10.6 and 10.2 Å. It repeats the electrode and the oxide with no vacuum, so it's a shorted capacitor with two interfaces, whose outer planes of metal are 21.5 Å apart. The electrode is 5 atomic planes of bcc W(110). It's strained by +1.9% and −1.6% in the plane, to fit the oxide, which has r²SCAN's lattice. The oxide has 6 O atoms beyond its formula for each interface. From interface 1 to 2, its planes of 8 cations have 14, 16, 16, 16, 16, 16, 16 and 14 O atoms before, between and after them. The learned potential PET-MAD annealed its faces from 2200 K, with springs that kept the electrode whole and the layers from mixing. r²SCAN took the lowest of 3 such stacks, tried 28 local disturbances on it (none of the last round lowered it by over 0.06 eV), and relaxed its atoms and period. It is one model, and a real interface has many structures.", "method": "Plane-wave PAW DFT, with waves that fade out about a cutoff of 510 eV and end at 561, a shifted 2×2×1 k-mesh and 0.2 eV of Gaussian smearing, extrapolated to none. The meta-GGA r²SCAN relaxed all the atoms. The screened hybrid HSE06, the meta-GGA LAK and the GGA PBEsol are single points on its structures. Each functional's last run had a search for lower electronic states, and a free spin unless a note says otherwise. A hybrid gives the oxide the widest gap of these, and is the least suited to the metal. The learned potential PET-MAD relaxed 13 starts at this site. r²SCAN relaxed 3 of the resulting forms. Before r²SCAN's lowest form was chosen, another learned potential relaxed 64 distortions of the best so far, and r²SCAN relaxed 3 of the new forms that it gave. The lattice is the clean stack's. Every formation energy includes r²SCAN's step to a 4×4×1 mesh, which is +0.02 eV. The oxide's band edges are its bulk's in the same functional, lined up by the potential at its inner atoms. The cell is neutral, so any charge on the defect comes from the electrodes, whose Fermi level sets it. Every value is for this cell's 9.4 × 10¹³ defects per cm², with no correction to a lone defect. Inside the oxide that density favours smaller charges, lowers a positive defect's levels and raises a negative one's. No value has vibrations or temperature.", "known_errors": "Against 10 measured barriers for electrons, in stacks with stoichiometric interfaces, HSE06 was 1.34 eV off on average (42% of their size), mostly too low. That failed our check, as it did no better between like cases than predicting no change. Against 8 measured barriers for electrons, in stacks with oxidised interfaces, HSE06 was 0.80 eV off on average (25% of their size), mostly too low. That failed our check, as it did no better between like cases than predicting no change. A defect's shift of the barrier had the measured sign in 9 of 9 cases in HSE06, as a median over sites, though 7 of those medians were under 0.1 eV. No formation energy or size of a shift was checked. Where this model's barriers differ from a real gate's, a defect inside the oxide can take another charge there, and its energy differs by about its charge times that. In r²SCAN, doubling the cell's area (at one k-point) lowered the formation energies of charged defects inside the oxide by 0.07 to 0.21 eV in HfO₂ (four cases, averaging 3.5% of their mean size) and by 0.4 to 0.5 eV in SiO₂ (three, 23%). It moved two in amorphous Al₂O₃ by −0.1 and +0.7 eV, the second of which had rebuilt the small cell's glass, and two at an interface by up to 0.06 eV. A harder search, from other random starts, agreed within 0.02 eV in 22 of 23 sampled cases, and lowered one O vacancy in a glass by 1.4 eV (23%). Both used only PET-MAD. Further starts from another learned potential lowered 5 of 50 cases by over 0.1 eV, by a median of 0.4 eV (19%) and up to 4.8, and the method says whether this case had those. No search annealed, so a lower form can still be missed, above all in a glass.", "notes": ["The barrier's shift is this form's, and not the defect's in general. In r²SCAN another form is 0.01 eV higher, and at this cell's density shifts it by −0.07 eV instead of +0.10."], "conventions": "A formation energy exchanges atoms with fcc Al and hcp Hf. A solid element has its r²SCAN structure and no spin, and a hybrid's energy for a metal is a doubtful zero. Edges and peaks count from the Fermi level, and the near atoms' places from the defect, with z rising through the oxide from interface 1 to 2. The barrier runs from the Fermi level to the oxide's conduction edge. The bands' shift fades towards a far electrode because the two are shorted. The barrier's shift follows that of the bands back to the nearer interface, and a positive one raises the electrode's effective work function. A peak is one in the density of Kohn–Sham states on the oxide's atoms near the defect, between −5 and +2.8 eV, and isn't a charge transition level. An orbital of both spins that lay wholly on those atoms would count as two states.", "the_site_in_the_clean_stack_in_r²SCAN": [{"atom": "Hf85", "bonds_angstrom": ["O 2.00", "O 2.07", "O 2.09", "O 2.10", "O 2.21", "O 2.25"], "bader_charge": 2.57}], "formation_energy_eV": {"HSE06": 1.92, "LAK": 1.69, "r²SCAN": 1.83, "PBEsol": 1.81}, "electron_barrier_of_the_clean_interface_eV": {"HSE06": 1.46, "LAK": 1.19, "r²SCAN": 1.08, "PBEsol": 0.84}, "shift_of_that_barrier_eV": {"HSE06": 0.12, "LAK": 0.1, "r²SCAN": 0.1, "PBEsol": 0.07}, "agreement_of_the_functionals": {"formation_energy": "the same sign in all, with a spread of 0.23 eV, or 13% of its mean size", "shift_of_the_barrier": "the same sign in all, with a spread of 0.05 eV, or 51% of its mean size"}, "relaxed_structure": {"r²SCAN": {"bonds_angstrom": {"Al256": {"O82": 1.89, "O93": 1.89, "O247": 1.95, "O83": 2.0, "O97": 2.0, "O100": 2.01}}, "new_bonds_between_host_atoms_angstrom": {"W69–O78": 2.42}, "largest_move_of_a_host_atom_angstrom": {"within 5 Å": 0.33, "beyond": 0.14}, "near_atoms_angstrom": {"Al256": [0.0, 0.0, 0.0], "O82": [0.86, -1.35, -0.99], "O93": [-0.11, 1.67, 0.88], "O247": [1.26, 1.12, -0.98], "O83": [-1.56, -0.44, -1.16], "O97": [-1.31, -0.83, 1.27], "O100": [1.22, -0.77, 1.4], "Hf88": [1.59, 2.72, 0.16], "Hf90": [2.38, -2.1, 0.23], "Hf111": [-0.18, -2.22, 2.4], "Hf91": [-2.67, -1.97, 0.13], "W63": [-1.48, 0.76, -2.9], "W74": [0.94, -1.32, -3.0], "W75": [1.2, 1.28, -2.99], "O104": [2.55, 1.73, 1.67], "O95": [0.85, -3.33, 1.03], "O105": [-2.75, 1.7, 1.67]}}}, "other_minima_without_the_electronic_search": {"r²SCAN": [{"eV_higher": 0.33, "bonded_to": "five O"}, {"eV_higher": 0.76, "bonded_to": "five O"}, {"eV_higher": 0.81, "bonded_to": "five O"}]}, "electrons": {"HSE06": {"oxide_edges_nearest_the_defect_in_the_clean_stack_eV": {"valence": -4.2, "conduction": 1.48}, "those_edges_as_the_layer_of_defects_shifts_them_eV": {"valence": -4.12, "conduction": 1.57}, "peaks_that_it_adds_in_that_gap": "none found", "bader_electrons_gained_by_the_electrode": -0.43, "bader_charges": {"Al256": 2.59, "O82": -1.4, "O93": -1.44, "O247": -1.39, "O83": -1.4, "O97": -1.46, "O100": -1.45}, "their_changes_from_the_clean_stack": {"O82": -0.09, "O93": -0.08, "O247": -0.07, "O83": -0.06, "O97": -0.05, "O100": -0.06}, "spin_on_the_near_atoms_muB": 0.0, "shift_of_the_oxide's_bands_eV_by_distance_from_that_interface": {"5 Å": 0.09, "8 Å": 0.08, "11 Å": 0.06, "14 Å": 0.05, "17 Å": 0.03}}, "LAK": {"oxide_edges_nearest_the_defect_in_the_clean_stack_eV": {"valence": -3.59, "conduction": 1.21}, "those_edges_as_the_layer_of_defects_shifts_them_eV": {"valence": -3.52, "conduction": 1.29}, "peaks_that_it_adds_in_that_gap": "none found", "bader_electrons_gained_by_the_electrode": -0.45, "bader_charges": {"Al256": 2.6, "O82": -1.41, "O93": -1.44, "O247": -1.4, "O83": -1.41, "O97": -1.46, "O100": -1.46}, "their_changes_from_the_clean_stack": {"O82": -0.09, "O93": -0.08, "O247": -0.07, "O83": -0.06, "O97": -0.05, "O100": -0.06}, "spin_on_the_near_atoms_muB": 0.0, "shift_of_the_oxide's_bands_eV_by_distance_from_that_interface": {"5 Å": 0.08, "8 Å": 0.07, "11 Å": 0.06, "14 Å": 0.04, "17 Å": 0.03}}, "r²SCAN": {"oxide_edges_nearest_the_defect_in_the_clean_stack_eV": {"valence": -3.48, "conduction": 1.11}, "those_edges_as_the_layer_of_defects_shifts_them_eV": {"valence": -3.41, "conduction": 1.17}, "peaks_that_it_adds_in_that_gap": "none found", "bader_electrons_gained_by_the_electrode": -0.41, "bader_charges": {"Al256": 2.6, "O82": -1.38, "O93": -1.42, "O247": -1.37, "O83": -1.38, "O97": -1.44, "O100": -1.44}, "their_changes_from_the_clean_stack": {"O82": -0.09, "O93": -0.08, "O247": -0.07, "O83": -0.07, "O97": -0.06, "O100": -0.07}, "spin_on_the_near_atoms_muB": 0.0, "shift_of_the_oxide's_bands_eV_by_distance_from_that_interface": {"5 Å": 0.07, "8 Å": 0.06, "11 Å": 0.05, "14 Å": 0.04, "17 Å": 0.02}}, "PBEsol": {"oxide_edges_nearest_the_defect_in_the_clean_stack_eV": {"valence": -3.12, "conduction": 0.86}, "those_edges_as_the_layer_of_defects_shifts_them_eV": {"valence": -3.07, "conduction": 0.91}, "peaks_that_it_adds_in_that_gap": "none found", "bader_electrons_gained_by_the_electrode": -0.38, "bader_charges": {"Al256": 2.54, "O82": -1.33, "O93": -1.37, "O247": -1.32, "O83": -1.32, "O97": -1.39, "O100": -1.39}, "their_changes_from_the_clean_stack": {"O82": -0.09, "O93": -0.09, "O247": -0.08, "O83": -0.07, "O97": -0.06, "O100": -0.07}, "spin_on_the_near_atoms_muB": 0.0, "shift_of_the_oxide's_bands_eV_by_distance_from_that_interface": {"5 Å": 0.05, "8 Å": 0.05, "11 Å": 0.04, "14 Å": 0.03, "17 Å": 0.02}}}, "run_times": ["search of the defect's forms with the learned potential PET-MAD (255 atoms): 189 s on 16 vCPUs (Intel Xeon).", "relaxation with r²SCAN, 7 runs (255 atoms): 265 to 1,627 s each on 16 vCPUs (AMD EPYC, Intel Xeon).", "single point with r²SCAN, 4 runs (255 atoms): 250 to 1,286 s each on 32 vCPUs (AMD EPYC, Intel Xeon).", "relaxations with a learned potential, and not DFT (255 atoms): 11 s on one shared H100.", "single point with HSE06 (255 atoms): 220 s on one H200.", "single point with HSE06 (255 atoms): 315 s on one H100.", "single point with LAK, 2 runs (255 atoms): 1,233 to 3,722 s each on 32 vCPUs (AMD EPYC, Intel Xeon).", "single point with PBEsol, 2 runs (255 atoms): 559 to 877 s each on 32 vCPUs (AMD EPYC)."]}